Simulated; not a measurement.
{"material": "amorphous Fe₆₀Co₂₀B₁₄Zr₆", "nominal_atomic_percent": {"B": 14.0, "Co": 20.0, "Fe": 60.0, "Zr": 6.0}, "how_its_cells_were_made": "The learned potential PET-OMat-S 1.0 cooled 4 melts of about 100 atoms (starting temperature 2600 to 2800 K) at 71 to 76 K/ps, with its pressure corrected to DFT's, to 45% of their starting temperature, and then to 300 K in a few ps. VASP, in r²SCAN at one k-point, with collinear spin from a ferromagnetic start, then relaxed each glass's atoms and volume at 0 K. So fast a quench leaves more disorder than a real glass has, and the composition may really crystallise or unmix.", "cell": "Number 3 of 4. One cell's values scatter about the glass's.", "atoms_in_the_cell": {"B": 14, "Co": 20, "Fe": 60, "Zr": 6}, "structure": {"method": "A learned potential's quench, relaxed in r²SCAN by VASP.", "cubic_cell_side_angstrom": 10.462, "positions_angstrom": {"B": [[1.1, 0.49, 7.06], [0.73, 3.62, 2.21], [6.11, 0.26, 10.35], [3.94, 5.08, 7.66], [1.18, 2.44, 3.49], [10.44, 5.26, 7.43], [7.88, 3.54, 7.57], [3.11, 1.63, 0.22], [8.29, 5.84, 2.92], [1.77, 6.89, 9.66], [0.38, 7.44, 2.23], [0.8, 1.91, 8.01], [3.84, 7.91, 2.47], [9.2, 8.38, 7.14]], "Co": [[4.89, 1.24, 5.27], [4.15, 9.32, 4.03], [0.57, 0.56, 3.49], [0.91, 5.21, 9.13], [1.01, 5.98, 5.95], [6.03, 8.16, 2.74], [6.68, 3.48, 1.82], [6.99, 1.97, 3.5], [2.23, 10.16, 0.92], [8.3, 5.15, 1.0], [8.38, 10.18, 3.3], [9.99, 3.41, 8.23], [2.71, 6.77, 7.63], [9.07, 6.48, 6.48], [3.34, 8.44, 9.48], [4.99, 6.81, 8.69], [0.22, 7.27, 8.15], [10.39, 8.76, 3.75], [1.92, 9.22, 7.5], [7.04, 7.34, 7.38]], "Fe": [[8.2, 4.11, 3.86], [0.67, 2.13, 5.89], [0.5, 8.2, 5.93], [0.98, 8.77, 9.78], [4.16, 0.28, 9.48], [3.03, 1.49, 7.31], [10.02, 1.56, 9.85], [3.87, 5.78, 1.97], [1.99, 3.95, 7.26], [5.49, 4.78, 0.2], [10.21, 5.35, 2.35], [2.29, 7.66, 1.07], [4.59, 6.72, 4.06], [1.65, 5.28, 0.96], [7.54, 1.03, 1.32], [6.09, 8.65, 5.13], [3.12, 5.18, 5.41], [5.09, 6.34, 6.34], [7.62, 9.65, 7.35], [2.87, 2.66, 5.09], [8.68, 5.41, 8.65], [6.38, 5.89, 2.2], [4.94, 7.39, 0.57], [10.11, 6.79, 0.23], [9.87, 10.36, 5.69], [8.43, 8.49, 5.12], [8.63, 7.65, 2.23], [1.8, 0.57, 9.27], [2.08, 9.09, 3.0], [9.38, 2.51, 2.12], [4.13, 3.15, 9.02], [8.8, 1.56, 7.29], [3.52, 3.52, 0.98], [3.29, 5.4, 9.67], [7.06, 2.75, 5.77], [9.35, 4.07, 6.06], [2.87, 7.8, 5.36], [2.55, 4.11, 3.1], [7.12, 5.03, 6.21], [4.65, 3.49, 6.57], [2.29, 0.01, 5.27], [10.07, 10.0, 8.26], [1.84, 6.54, 3.53], [0.6, 4.19, 4.46], [5.97, 10.46, 3.08], [4.57, 9.66, 1.18], [9.76, 6.5, 4.27], [6.04, 8.98, 9.22], [1.24, 1.88, 1.27], [7.18, 0.41, 5.38], [5.26, 1.93, 0.69], [7.13, 6.54, 4.46], [8.02, 0.18, 9.51], [9.17, 1.93, 4.54], [6.09, 4.7, 8.28], [10.18, 3.94, 0.26], [1.76, 3.01, 9.56], [7.15, 9.07, 0.91], [8.67, 8.25, 9.28], [7.08, 6.62, 10.05]], "Zr": [[3.48, 1.31, 2.82], [5.27, 4.03, 4.0], [6.01, 1.45, 7.89], [4.45, 9.28, 7.02], [7.74, 3.03, 9.94], [9.96, 9.84, 1.16]]}}, "density": {"method": "The volume that VASP's r²SCAN gave after the learned potential's quench.", "known_error": "Against 31 measured amorphous metals it was 3% high on average, and its root-mean-square error in a change was 9%.", "g_per_cm3": 7.58}}